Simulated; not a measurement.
{"formula": "Mn3Sn", "space_group": "P6_3/mmc", "property": "dilute substitutional solute", "of": {"solute": "V"}, "method": {"name": "r²SCAN supercell, relaxed in a fixed cell and corrected for its strain", "program": "dft", "known_error": "In pure non-magnetic metals, plain r²SCAN missed 22 measured heats of solution by 0.13 eV on average and up to 0.5, 32 changes of volume by 0.6 Å³ and up to 3.8, with transition metals' the worst, and 18 bindings with a vacancy by 0.07 eV and up to 0.2, and all three heats at saturation were 0.3 to 0.7 eV too high; no compound was checked; no magnet was checked in this functional."}, "notes": ["Those differ slightly, which adds to the error of any difference between the runs, and can by itself fail a check.", "One atom of V took the place of one of Mn or Sn in an antiferromagnetic supercell of 64 atoms that repeats every 10.9 Å, and the atoms were relaxed in the fixed cell. Each of six unlike sites was calculated.", "No site between the atoms was calculated. Each relaxation kept its starting symmetry, so a lower form with less would have been missed. Zero-point motion and the entropy of vibrations are left out.", "The values leave out spin–orbit coupling.", "The remaining notes are on the crystal's structure and ground state.", "A real form can lie above another if it is made at high pressure or temperature. DFT can also misrank two forms, as r²SCAN puts rutile above anatase, and hcp Co above bcc.", "r²SCAN can give a metal moments that are too large, or that the real one lacks, and can choose the wrong order.", "r²SCAN's large moments on Mn made several metals' volumes over 5% too large in our tests."], "caution": "The crystal's structure or ground state is in some doubt; see the notes after the results.", "structure": {"cell": {"a": 5.744, "c": 4.621}, "sites": [["Mn", "6h", 0.8381, 0.6762, 0.25], ["Sn", "2c", "1/3", "2/3", 0.25]], "relaxed_in": "r²SCAN", "starting_structure": "a measured one from the Crystallography Open Database"}, "values": {"replaces": "Mn", "heat_of_solution_from_its_element_eV": -0.33, "chemical_potential_of_the_replaced_atom_for_that_heat_from_its_element_eV": 0.0, "heat_of_solution_at_saturation_eV": 0.23, "change_of_volume_Å3_per_solute_atom": -1.0, "solute_moment_μB": 2.1}, "ground_state": {"method": "r²SCAN", "program": "dft", "energy_above_hull_meV_per_atom": 17, "magnetic_order": "antiferromagnetic"}, "notes_on_the_results": {"notes": ["Its heat of solution on Mn is −0.33 eV, counted from bcc V (space group Im-3m), so dissolving it gives off heat. That is for the growth of the host that favours the solute most, with a chemical potential, counted from the element at 0 K, of 0.00 eV for Mn, in equilibrium with solid Mn₃Sn₂ from the Materials Project. It would be −0.32 eV on Mn, −0.31 eV on Mn, −0.09 eV on Mn, 0.10 eV on Sn and 0.49 eV on Sn, in the growth that favours each. At saturation the heat on Mn is 0.23 eV, with chemical potentials, counted from the elements at 0 K, of −0.56 eV for V and 0.00 eV for Mn, in equilibrium with solid Mn₂VSn from the Materials Project. The higher that is, the less dissolves.", "Relaxing moves the nearest atoms: 8 Mn by between 0.05 Å inwards and 0.08 Å outwards; 4 Sn by 0.02 Å outwards on average. By the cell's stress and the host's bulk modulus, each atom of V would shrink the crystal by 1.0 Å³, or 6% of a mean atom's volume. The V has a moment of 2.15 μB. A real solute's may fluctuate or be screened, which this calculation can't show, and its size and heat depend on it.", "The remaining notes are on the crystal's structure and ground state.", "The crystal lies 17 meV per atom above another structure of this formula, one built by analogy with a form of Ni₃Sn, in space group Pm-3m.", "A non-collinear magnetic order, of which none was calculated, is likely to be lower.", "In its magnetic order, a distortion strains the crystal by up to 0.4% and shifts atoms by up to 0.04 Å, which is averaged out in the structure that is given."]}, "run_times": {"this_property": ["Choice of a supercell: 2 s on 16 vCPUs (Intel Xeon).", "r²SCAN single point, 14 runs (spin-polarised): from 65 s (16 atoms, 756 k-points) to 7.3 min (64 atoms, 189 k-points) on 16 vCPUs (AMD EPYC), summing to 38 min.", "r²SCAN single point, 2 runs (64 atoms, 189 k-points, spin-polarised): 4.9 to 6.2 min each on 32 vCPUs.", "r²SCAN relaxation in a fixed cell, 13 runs (64 atoms, 16 k-points, spin-polarised): from 68 s to 3.8 min (both of those: 4 steps) on 16 vCPUs (AMD EPYC), summing to 31 min.", "r²SCAN single point, 5 runs (64 atoms, 16 k-points, spin-polarised): 23 to 37 min each on 32 vCPUs (Intel Xeon), summing to 2.6 h.", "r²SCAN single point, with its SCF unconverged, 4 runs (64 atoms, 16 k-points, spin-polarised): 20 to 25 min each on 16 vCPUs (AMD EPYC), summing to 90 min.", "Together these used 132 vCPU-hours.", "Its runs, timed or not, include those on the perfect crystal, but not any shared ones behind its elements' energies and its competing phases."]}}